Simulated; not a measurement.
{"film": "amorphous In–Ga–Zn oxide (In:Ga:Zn = 3:1:2)", "defect": "one or two trapped holes", "series": "Trapped holes in amorphous In–Ga–Zn oxide (In:Ga:Zn = 3:1:2), from site to site", "method": "Plane-wave PAW DFT in our DFT code, at the one k-point (¼, ¼, ¼) and at the film's own fixed lattice. r²SCAN found the structures, with the middle of a smooth cutoff at 330 eV in the searches and then at 540 eV. HSE06, DD-PBE0 and HISS are single points at those structures, at 510 eV. DD-PBE0 has 1/ε∞ = 0.26 of exact exchange, by the film's calculated ε∞, and HISS is a double range-separated hybrid. An even number of electrons was relaxed without spin, and then tested for a lower magnetic state in r²SCAN, but not in the hybrids. \"HSE06, relaxed\" is no single point, but has each structure converged again in HSE06. At each charge DFT relaxed starting structures about the site. Where a first round of those gave a form of the wanted sort, with an even number of electrons, a learned potential proposed more. The lowest form of that sort was taken, which needn't be the lowest in the cell. Where hops were searched, it then settled, step by step, into any lower minimum that it reaches with its charge kept, either over less than 0.2 eV or, if that minimum is no hop away, by a way no higher than its lowest hop. The film wasn't annealed about it. No atom comes or goes, and charge 0 is the perfect film. At +2 two O are bonded, as a peroxide. The first starts lay within about 3.5 Å of the chosen O, and were followed wherever they relaxed to. At +1 one hole is trapped, within 4.2 Å of the chosen O, and may lie on other atoms. A single hole counts as trapped if two atoms have at least 0.45 of its spin in r²SCAN, by Hirshfeld's moments. r²SCAN tends to spread a hole, and to distort the film too little about it. It may find none where a hybrid would, and the hybrids' single points may bind one too weakly. That, or a missed form, would make the correlation energy U too low. So a hole was also relaxed in HSE06 directly, with the metals pushed back from one O near the defect, and the spin set there. It began from r²SCAN's lowest minimum, or from the form with no hole, and r²SCAN's starts may include its result. In \"HSE06, relaxed\", levels and comparisons between sites take the lower of the two forms, unless that hole went over 4.2 Å away. Where it's over 0.1 eV the lower, those comparisons leave out the other methods' values that involve this charge, as a film's means always do. They leave out those values in every method where HSE06's hole didn't stay at the defect, and r²SCAN's lies over 0.2 eV above one that spread or went elsewhere. A formation energy has the Fermi level at the same method's conduction edge and has Kumagai and Oba's correction for a charge's images. A level (q/q′) is the Fermi level at which those charges' lowest forms tie. Unless they say otherwise, levels are counted from the same method's conduction edge in the perfect cell, with its atoms at rest, so a positive one is in the band. The valence edge is that cell's highest filled level, and a level under it means that the holes would rather be in the band. Two charges' forms may lie at different places, and what is calculated from both then includes the energy of that move. The edges are from a 2×2×2 mesh through Γ. Electrons that spread over more than a quarter of the atoms are the band's, and give no value. Atoms' charges and spins, lengths and harmonic wavenumbers are r²SCAN's, the last with all but the defect's own atoms held. A free energy adds the ideal gases, those atoms' modes and an O₂'s spin states, less the chosen O's three modes for each O of the film that those atoms include or replace, and no other change in the film's vibrations or edges. To see whether the glass itself had relaxed, each of r²SCAN's forms was undone and relaxed, which can miss a gain. A form one hop away wasn't, and may include one. It's the end of a hop that was recorded, and others may end lower. In, Ga and Zn count as bonded to O, F or N within 2.65, 2.35 and 2.5 Å, and to Cl within 0.35 more. Two anions are bonded within 2.1 Å, or 2.3 with Cl. A metal's count of O leaves out an added O₂. Its bond to O is broken or made if it passes that length by 0.15 Å on both sides. Coordinates are in Å from the middle of the defect's anions, or from the O that has most of a lone hole, as are a form's distances to the chosen site and to other forms. The film's change leaves out any atom that is added or taken out, with its bonds.", "film's_making": "The film is modelled by 7 cubic, periodic and stoichiometric cells of 168 atoms, with no surface and no hydrogen of their own. A learned potential cooled each from a melt, at 10 K/ps from 1,900 to 700 K, at no pressure. 1 more of this film's cells was dropped for beginning to crystallise. r²SCAN relaxed the cells to zero pressure, though a cube keeps a shear stress of about 1 GPa, and aged them: it put a vacancy (neutral, and +2) or a proton at each O, or a hydride beside each metal atom, relaxed, undid that and relaxed again, and kept any form that was over 0.04 eV lower with no O–O or metal–metal bond. A wider search can still find lower ones. A sputtered or ALD film isn't made so, and its structure may differ.", "known_errors": "At 30 sites of ten such defects in three compositions, r²SCAN's search was repeated with up to twice the starts and other random shakes. Of their 55 forms, 51 kept their energy within 0.05 eV. The other four differed by 0.3 to 0.5 eV (20 to 35% of r²SCAN's mean gap), two each way, so a search can miss a lower form. In cells four times as large, relaxed again in r²SCAN at the lower cutoff and with no new search, 55 formation energies moved by 0.13 eV, and 39 levels by 0.12 (root mean squares; both about 9% of that gap). Those of charged added O, of two holes and of two trapped electrons moved by up to 0.5. One lone hole spread further there. At the same structures, 16 r²SCAN levels differed in VASP by 0.04 eV, and 47 formation energies by 0.08 (root mean squares; 3 and 6% of that gap). From each method's conduction edge, 27 two-electron levels of added O, and of N, F or Cl in an O's place, lay on average 0.60 eV higher in r²SCAN than in the RPA with G₀W₀'s edge, and 0.42 higher in HSE06 (20 and 14% of G₀W₀'s gap). DD-PBE0's and HISS's differed from the RPA's by 2 and 4% of it (root mean squares).", "lab_check": "No energy or level of this defect in an amorphous film was compared with a measurement, so those and their trends with composition are unchecked. We found no sound measured energy of a peroxide of In, Ga or Zn. In crystals, the enthalpies of making Li₂O₂, SrO₂ and BaO₂ from their metals' oxides and O₂ were compared with measured ones, at 298 K and with r²SCAN's harmonic modes. HSE06's were too high by 0.29 eV for each added O (a root mean square; 49% of their size), which misses our bar of 0.2 eV, DD-PBE0's by 49%, HISS's by 41% and r²SCAN's by 27%. HSE06's changes between metals were off by 17% of the measured changes, within our bar of 50%. In crystalline β-Ga₂O₃ a spin resonance is put down to a hole that traps itself on one O, though that is disputed. r²SCAN's search found none there, which is a miss. HSE06's direct relaxation was added after that, and so doesn't count, but traps one, with its level 0.14 eV (3% of the gap) over the valence edge. HSE06's gap of amorphous InGaZnO₄ is 21% under measured ones, and DD-PBE0's and HISS's are 8 to 9% over.", "cell": {"atoms": "In36 Ga12 Zn24 O96", "side_Å": 12.97, "film's_density_g/cm³": 6.19}, "site": "cell 1, site 165, an O that was chosen for having the largest share of its cell's highest filled level in r²SCAN", "that_O_in_the_perfect_film": {"its_metals_(and_how_many_O_each_has)": "Zn at 1.95 Å (4 O), Zn at 2.00 Å (5 O), In at 2.08 Å (5 O), Zn at 2.39 Å (5 O)", "Bader_charge_e": -1.28, "electron's_potential_energy_over_the_mean_at_O_eV": 0.77, "atoms_within_3.5_Å_of_it_xyz": "O 0.00 0.00 0.00; Zn -0.35 -0.47 -1.86; Zn -1.38 -0.63 1.30; In 1.95 -0.66 0.32; Zn 0.22 2.01 1.28; O -1.82 0.81 -1.89; O 2.13 1.38 1.09; O 1.16 -2.30 1.37; O -1.13 1.10 2.45; O -1.74 -2.35 0.55; O 0.03 3.03 -0.35; Ga -0.88 2.42 -1.80; In -0.03 -3.28 -0.25; O 1.19 0.07 -3.07; O 2.31 -2.07 -1.25; O -0.27 -2.40 -2.35"}, "cell's_gap_eV": {"r²SCAN": 0.98, "HSE06": 2.08, "DD-PBE0": 2.86, "HISS": 2.97, "HSE06, relaxed": 2.13}, "calculated_static_permittivity_in_the_correction": 13.9, "charges": [{"charge": "+2", "starting_structures": "47, of which 2 shared their charge with a band, or had no bond to hold it", "it_is": "a peroxide ion", "bonds": ["O–O at 1.497 Å"], "its_anions": [{"atom": "O", "its_metals_(and_how_many_O_each_has)": "Ga at 1.96 Å (4 O), In at 2.36 Å (6 O)", "Bader_charge_e": -0.72}, {"atom": "O", "its_metals_(and_how_many_O_each_has)": "Zn at 2.17 Å (4 O), In at 2.26 Å (5 O)", "Bader_charge_e": -0.7}], "from_the_chosen_site_Å": 2.59, "film's_change": {"furthest_move": "O by 1.89 Å", "move_over_0.5_Å": "3 O and 1 Zn", "bonds_broken": "2 Zn–O", "bonds_made": "2 Zn–O"}, "atoms_within_3.5_Å_xyz": "O 0.32 -0.11 -0.67; O -0.32 0.11 0.67; Ga 0.35 1.59 -1.64; Zn -2.12 -1.09 0.65; In 0.79 -0.80 2.42; In 0.66 -2.44 -0.89; O 1.01 -2.47 1.18; O -0.90 2.66 -0.81; Ga -1.95 2.11 0.60; O -1.41 -2.70 -0.13; O -3.02 0.56 0.62; O 2.02 2.32 -1.59", "its_own_atoms'_wavenumbers_cm⁻¹": [838, 498, 352, 272, 234, 168], "formation_energy_eV": {"r²SCAN": 1.61, "HSE06": 1.95, "DD-PBE0": 2.65, "HISS": 2.9, "HSE06, relaxed": 1.99}, "of_which_the_images'_correction_in_r²SCAN_eV": 0.41}, {"charge": "+1", "starting_structures": "11", "atoms_with_at_least_0.1_of_the_hole's_spin": [{"atom": "O", "its_metals_(and_how_many_O_each_has)": "Zn at 1.97 Å (5 O), Zn at 1.98 Å (4 O), In at 2.13 Å (5 O)", "Bader_charge_e": -1.1, "spin": 0.33}, {"atom": "O", "its_metals_(and_how_many_O_each_has)": "Zn at 1.90 Å (5 O), In at 2.12 Å (5 O), In at 2.12 Å (6 O)", "Bader_charge_e": -1.18, "spin": 0.2, "from_the_first_Å": 2.78}], "from_the_chosen_site_Å": 0.14, "film's_change": {"furthest_move": "O by 0.14 Å"}, "atoms_within_3.5_Å_xyz": "O 0.00 0.00 0.00; Zn -1.35 -0.53 1.34; Zn -0.31 -0.36 -1.92; In 2.03 -0.57 0.32; Zn 0.26 2.22 1.34; O -1.74 0.94 -1.90; O 2.10 1.45 1.05; O -1.65 -2.19 0.47; O 1.20 -2.17 1.36; O -1.07 1.20 2.41; In 0.07 -3.15 -0.29; O 0.07 3.16 -0.34; Ga -0.83 2.57 -1.82; O -0.21 -2.28 -2.37; O 2.32 -1.99 -1.24; O 1.25 0.20 -3.05", "formation_energy_eV": {"r²SCAN": 1.1, "HSE06": 1.75, "DD-PBE0": 2.12, "HISS": 2.33, "HSE06, relaxed": 1.61}, "of_which_the_images'_correction_in_r²SCAN_eV": 0.1, "the_hole_as_it_relaxed_in_HSE06_directly,_with_that_method's_lengths_and_spins": {"atoms_with_at_least_0.1_of_the_hole's_spin": [{"atom": "O", "its_metals_(and_how_many_O_each_has)": "Zn at 2.02 Å (4 O), Zn at 2.10 Å (5 O), In at 2.17 Å (5 O)", "spin": 0.76}], "from_the_chosen_site_Å": 0.28, "from_the_other_charges'_forms_Å": {"+2": 2.6}, "film's_change": {"furthest_move": "O by 0.28 Å"}, "formation_energy_eV": {"HSE06, relaxed": 1.61}}}], "between_the_charges'_forms_in_r²SCAN_Å": {"+2 and +1": 2.6}, "levels_from_the_conduction_edge_eV": {"(+2/0)": {"r²SCAN": -0.8, "HSE06": -0.98, "DD-PBE0": -1.32, "HISS": -1.45, "HSE06, relaxed": -0.99}, "(+2/+1)": {"r²SCAN": -0.51, "HSE06": -0.2, "DD-PBE0": -0.53, "HISS": -0.57, "HSE06, relaxed": -0.38}, "(+1/0)": {"r²SCAN": -1.1, "HSE06": -1.75, "DD-PBE0": -2.12, "HISS": -2.33, "HSE06, relaxed": -1.61}}, "those_levels_over_the_valence_edge_eV": {"(+2/0)": {"r²SCAN": 0.18, "HSE06": 1.1, "DD-PBE0": 1.54, "HISS": 1.52, "HSE06, relaxed": 1.14}, "(+2/+1)": {"r²SCAN": 0.47, "HSE06": 1.87, "DD-PBE0": 2.34, "HISS": 2.4, "HSE06, relaxed": 1.75}, "(+1/0)": {"r²SCAN": -0.12, "HSE06": 0.33, "DD-PBE0": 0.74, "HISS": 0.64, "HSE06, relaxed": 0.52}}, "correlation_energy_U,_the_second_electron's_level_less_the_first's_eV": {"r²SCAN": -0.59, "HSE06": -1.54, "DD-PBE0": -1.6, "HISS": -1.76, "HSE06, relaxed": -1.24}, "notes": ["In r²SCAN the level (+1/0) is under the valence edge, so that charge's holes would rather be in the band."], "note_on_the_runs": "A run of rough relaxations has up to four, with the time of all and the steps of the longest.", "run_times": ["rough r²SCAN relaxations of a search, in our DFT code, 31 runs (168 atoms): 99 to 1,479 s each on 4 vCPUs (AMD EPYC, Intel Xeon).", "relaxations with a learned potential, and not DFT (168 atoms): 7 s on one shared H100.", "r²SCAN relaxation and single point, in our DFT code, 2 runs (168 atoms): 266 to 537 s each on 8 vCPUs (Intel Xeon).", "single points in HSE06, DD-PBE0, HISS, with the search for lower states, in our DFT code, 2 runs (168 atoms): 46 to 157 s each on one H100.", "HSE06 relaxation and single point, in our DFT code, 3 runs (168 atoms): 24 to 77 s each on one H100.", "r²SCAN force constants by finite differences, in our DFT code, 2 runs (168 atoms): 288 to 1,119 s each on 8 vCPUs (Intel Xeon).", "r²SCAN relaxation and single point, in our DFT code (168 atoms): 13 s on one H200.", "rough r²SCAN relaxations of a search, in our DFT code (168 atoms): 13 s on one H200.", "single points in HSE06, DD-PBE0, HISS, with the search for lower states, in our DFT code (168 atoms): 37 s on one H200.", "HSE06 relaxation and single point, in our DFT code (168 atoms): 23 s on one H200.", "single points in r²SCAN, HSE06, DD-PBE0, HISS, with the search for lower states, in our DFT code (168 atoms): 118 s on one H200.", "single points in HSE06, with the search for lower states, in our DFT code (168 atoms): 37 s on one H200."]}